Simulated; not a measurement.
{"formula": "AcFeTcO6", "space_group": "P312", "property": "relaxed structure and formation energy", "method": {"name": "r²SCAN+U (U = 2.5 eV on Fe)", "program": "dft", "known_error": "On oxides and halides with a U in our tests, it missed measured formation enthalpies by 0.03 eV per atom and volumes by 1% on average."}, "notes": ["A learned potential took the relaxation's first steps, and DFT finished it. No distortion of lower symmetry was looked for, except any that an order of spins or orbitals brings, so the crystal may be unstable against one.", "The values with spin–orbit coupling rest on a further run, with no atom moved and the spins started along c. All the others leave it out.", "The hull is built from a list of measured and predicted phases of these elements, in the same method. Most of those were relaxed by a learned potential and then loosely by DFT, which in a few left the potential's cell as it was.", "The energies of the metals with a U, and of O₂, F₂ and Cl₂, each have a shift that is fitted to measured formation enthalpies.", "The density takes Tc's mass number as 98.", "Our list of phases has no other structure of this formula, so none was compared.", "Technetium and actinium have no stable isotopes, so this crystal is radioactive.", "Its gap is called direct or indirect in the zone of the magnetic cell, which is twice as large as the crystal's primitive cell and folds its bands.", "r²SCAN+U can choose the wrong magnetic order, or give one to a crystal that really has none."], "caution": "Some of these results are doubtful; see the notes after them.", "structure": {"cell": {"a": 5.225, "c": 5.272}, "sites": [["Fe", "1a", 0, 0, 0], ["Ac", "1d", "1/3", "2/3", 0.5], ["Tc", "1e", "2/3", "1/3", 0], ["O", "6l", 0.3464, 0.0578, 0.7936]], "relaxed_in": "r²SCAN+U (U = 2.5 eV on Fe)", "before_relaxation": {"source": "a calculated one from the Alexandria database", "space_group": "P312", "cell": {"a": 5.265, "c": 5.329}, "sites": [["Fe", "1a", 0, 0, 0], ["Ac", "1d", "1/3", "2/3", 0.5], ["Tc", "1e", "2/3", "1/3", 0], ["O", "6l", 0.3456, 0.0513, 0.7933]]}}, "values": {"formation_energy_eV_per_atom": -2.264, "energy_above_hull_meV_per_atom": 62, "band_gap_eV": 0.18, "gap_is_direct": true, "least_direct_gap_eV": 0.18, "density_g_per_cm3": 6.35, "volume_Å3_per_atom": 13.85, "magnetic_order": "antiferromagnetic", "kind_of_order_is_decided_in_this_method": true, "net_moment_μB_per_formula_unit": 0.0, "formation_energy_with_spin_orbit_eV_per_atom": -2.263, "band_gap_with_spin_orbit_eV": 0.13, "dimensions_of_bonding": 3, "is_polar": false, "nearest_neighbours_Å": {"Tc–O": 1.91, "Fe–O": 2.0, "Ac–O": 2.54}, "neighbours": {"Fe": "6 O at 2.00 Å [FeO₆ octahedron, angles 77 to 99°]", "Ac": "6 O at 2.54 Å [AcO₆ octahedron, angles 87 to 95°]", "Tc": "6 O at 1.91 Å [TcO₆ octahedron, angles 81 to 98°]", "O": "1 Tc at 1.91 Å, 1 Fe at 2.00 Å (Tc–O–Fe 101°) and 1 Ac at 2.54 Å"}, "shortest_distances_of_other_pairs_Å": {"Fe–Tc": 3.02}, "lowest_mixture_of_other_formulas": [{"formula": "Ac3Tc2O10", "space_group": "C2/m", "share_of_atoms": 0.461, "formation_energy_eV_per_atom": -2.85, "structure_is_by_analogy": true}, {"formula": "Fe2O3", "space_group": "R-3c", "share_of_atoms": 0.278, "formation_energy_eV_per_atom": -1.703, "structure_is_from": "the Materials Project"}, {"formula": "AcTc3O12", "space_group": "R3c", "share_of_atoms": 0.227, "formation_energy_eV_per_atom": -1.989, "structure_is_from": "Alexandria"}, {"formula": "Ac4Tc6O19", "space_group": "I23", "share_of_atoms": 0.034, "formation_energy_eV_per_atom": -2.555, "structure_is_by_analogy": true}], "energy_above_that_mixture_meV_per_atom": 62}, "notes_on_the_results": {"notes": ["Through its 6 O, Fe shares edges with 3 Tc, and corners with 6 Ac. Through its 6 O, Ac shares corners with 6 Fe and 6 Tc. Through its 6 O, Tc shares edges with 3 Fe, and corners with 6 Ac.", "The formation energy is relative to Fe's fitted energy, fcc Ac, hcp Tc and O₂'s fitted energy.", "Occupations of the d shells' natural orbitals, out of 1 for each spin, with U = 2.5 eV on Fe: Fe, majority 1.00 × 3, 0.99 × 2 and minority 0.27 × 2, 0.09 × 2, 0.08.", "The electrons with a U may settle in several states, and this is the lowest that a search found in this cell.", "Spin–orbit coupling changes the gap by at most a third, and on average narrows the direct gaps by under a third of the least one, so the bands are taken not to be inverted by it.", "The crystal has moments on Tc, which has no U, and in our tests on such compounds so narrow a gap in r²SCAN+U was typically a seventh of HSE06's."]}, "run_times": {"relaxation_and_ground_state": ["The learned potential PET-OMat, first guess at the structure, which DFT may not use (9 atoms): 7 s on 4 vCPUs (AMD EPYC).", "r²SCAN+U single point, 11 runs: from 14 s (9 atoms, 150 k-points, light settings) to 46 s (9 atoms, 81 k-points, spin-polarised) on 4 vCPUs, summing to 4.8 min.", "r²SCAN+U single point, 7 runs (spin-polarised): from 13 s (18 atoms, 96 k-points, light settings) to 43 s (9 atoms, 10×10×10 k-mesh) on 16 vCPUs, summing to 3.2 min.", "r²SCAN+U search for the lowest filling of the orbitals, 2 runs (spin-polarised, light settings): 11 s (18 atoms, 12 k-points) and 21 s (9 atoms, 3×3×3 k-mesh) on 4 vCPUs (Intel Xeon).", "r²SCAN+U relaxation, 3 runs (spin-polarised): from 39 s (18 atoms, 75 k-points, 5 steps) to 83 s (9 atoms, 7×7×7 k-mesh, 7 steps) on 16 vCPUs (Intel Xeon), summing to 2.8 min.", "r²SCAN+U single point with band energies, 3 runs (18 atoms, 500 k-points, spin-polarised): from 44 s (bands at 14 k-points) to 71 s (bands at 69 k-points) on 16 vCPUs (Intel Xeon), summing to 2.9 min.", "r²SCAN+U single point with band energies (18 atoms, 75 k-points, bands at 11 k-points, spin-polarised): 51 s on 4 vCPUs (Intel Xeon).", "r²SCAN+U+SOC single point with band energies, 2 runs (18 atoms, 75 k-points): 2.2 min (bands at 11 k-points) and 8.4 min (with a search for the band edges over many further k-points) on 16 vCPUs (Intel Xeon).", "Together these used 5.6 vCPU-hours."]}}